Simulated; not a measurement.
{"formula": "CeWO5", "space_group": "C2/c", "property": "band gap", "method": {"name": "HSE06, without phonons or spin–orbit coupling, but for the values that name the coupling", "program": "dft", "known_error": "In our three tests on gaps that end in an empty f level, HSE06 without spin–orbit coupling lay 0 to 1.1 eV above the measured optical gap."}, "notes": ["The change that spin–orbit coupling makes to the gap is from HSE06 made self-consistent with it.", "Coordinates of k are in the reciprocal axes of the conventional cell."], "structure": {"cell": {"a": 8.891, "b": 6.465, "c": 7.587, "beta": 115.34}, "sites": [["Ce", "4e", 0, 0.4542, 0.25], ["W", "4a", 0, 0, 0], ["O", "4e", 0, 0.0645, 0.25], ["O", "8f", 0.0097, 0.2911, 0.969], ["O", "8f", 0.2336, 0.0161, 0.6196]], "relaxed_in": "r²SCAN", "starting_structure": "a calculated one from the Alexandria database"}, "values": {"band_gap_eV": 2.76, "gap_type": "indirect, but nearly direct", "valence_top_at": "Γ", "conduction_bottom_at": "zone-boundary point k = (1, 0, 0)", "least_direct_gap_eV": 2.78, "least_direct_gap_at": "Γ", "band_gap_with_spin_orbit_eV": 2.73, "least_direct_gap_with_spin_orbit_eV": 2.75}, "ground_state": {"method": "r²SCAN", "program": "dft", "energy_above_hull_meV_per_atom": 66, "band_gap_eV": 1.52, "band_gap_with_spin_orbit_eV": 1.47, "magnetic_order": "none"}, "run_times": {"this_property": ["HSE06 single point with band energies, 2 runs (14 atoms): 40 s (18 k-points, bands at 1 k-point) and 2.1 min (60 k-points, bands at 4 k-points) on 16 vCPUs (Intel Xeon).", "HSE06+SOC single point with band energies (14 atoms, 18 k-points, bands at 1 k-point): 5.4 min on 16 vCPUs (Intel Xeon).", "Together these used 2.2 vCPU-hours."]}}